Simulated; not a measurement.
{"subject": "Diffusion of one Cu adatom on bare monoclinic ZrO₂(-111)", "series": ["Adatoms on bare monoclinic ZrO₂(-111), in which the adatom changes", "Cu adatoms on bare faces of compounds and semiconductors, in which the substrate changes"], "substrate": "The cell has Zr₃₆O₇₂ and one adatom, in 11.97 × 12.18 Å at 114°, and is 24.3 Å high. The slab was cut from the bulk crystal, with 3 trilayers, of which the lowest is held. Its back is bare. Its lattice constants are r²SCAN+rVV10's. The clean slab was relaxed in each semilocal method, also from one random shake, which found nothing lower by over 0.02 eV.", "method": {"r²SCAN+rVV10": "Plane-wave PAW in the DFT code, with a cutoff of 570 eV (the middle of a smooth one), 2 × 2 k-points centred on Γ, Gaussian smearing of 0.01 eV extrapolated to zero, and a dipole correction. Spin is collinear, with a free moment. Each site and saddle is converged to 0.03 eV/Å on DFT's own forces, and each saddle's DFT curvature along its path is negative or nearly zero, unless a doubt says otherwise. Forces had an SCF tolerance of 1e-6 eV an atom, which is looser than the default. Each energy had the default, and the program's search for lower electronic states.", "rev-vdW-DF2": "Converged in the same way in the same cell, with a cutoff of 510 eV. Its points began at r²SCAN+rVV10's, and it had no search of its own for other sites or paths.", "PBEsol": "Converged in the same way in the same cell, with a cutoff of 510 eV. r²SCAN+rVV10's points didn't give its barriers, so it had a search of its own, from those paths.", "HSE06+D3(BJ)": "Single points on r²SCAN+rVV10's structures, at 510 eV, with the search for lower electronic states. D3 has its published weights, under which its coefficients can jump along a path, so the barriers are HSE06's without it. Only each route's highest saddle was repeated.", "search": "The learned potential PET-MAD-S v1.6.0, corrected to this case's 363 r²SCAN+rVV10 points, proposed the structures. From 30 unlike places it found 13 sites and traced 15 paths between sites. Exchange with the surface's atoms isn't covered. Every energy here is DFT's, but which sites a saddle joins, and the stability of each point in other directions, rest on that corrected potential. Its last rounds also let routes stop at minima beneath the surface that lie above the lowest site, and those then count among its sites.", "left_out": "The energies have no zero-point or thermal part, and no spin–orbit coupling. The cell is neutral, and the surface has no defects but those named."}, "known_errors": ["Against 87 measured barriers on flat faces, mostly of metals, r²SCAN+rVV10's median error is 26% (0.08 eV), more often too high than too low, which misses our mark of 20%. Between cases that share an adatom or a substrate and differ by over 0.1 eV, it has the right order in 169 of 186 pairs, with a mean error of 47% of the mean difference. The measurements have errors too, and those of different laboratories sometimes differ severalfold. Only 9 of them aren't on metals (Ge(001), Si(001), TiO2(110), graphene), and there the median error is 31% (0.09 eV), or 26% in PBEsol.", "Against 26 measured adsorption energies of metal atoms, nearly all on metals, r²SCAN+rVV10's median error is 26% (0.53 eV; always guessing the measured median gives 15%), and it binds too strongly in 21. That misses our mark of 10%.", "A harder search from other starts, begun on another potential, was made for 19 random cases of this sort (4 slower ones, on the less symmetric faces above all, had not ended, and may do worse). It changed 1 of 18 barriers by over 0.03 eV (+0.12 eV), and 3 more had a value in only one of the searches. Rearranged structures are only met by chance, and it met one over 0.1 eV below the usual search's lowest in 4 of those cases. In one its lowest site was 0.1 eV (3%) lower.", "Thicker or wider slabs of this sort weren't tried with an adatom."], "meanings": "An adsorption energy is from the clean slab and the free atom, and is negative where the atom binds. A barrier for hopping is the highest saddle on the lowest route that was found from the adatom's lowest site to a copy of it, less that site's energy. A structure counts as rearranged, and not as a site, if an atom of the slab has left its place, or if the adatom lies over 2 Å below where it would touch the slab from above (by covalent radii).", "doubts": ["Some of these results are doubtful; see the notes after them."], "energies_eV": {"barrier for hopping, in the easiest direction": {"r²SCAN+rVV10": 0.649, "rev-vdW-DF2": 0.504, "HSE06": 0.558}, "adsorption energy": {"r²SCAN+rVV10": -1.632, "rev-vdW-DF2": -1.244, "PBEsol": -1.498, "HSE06+D3(BJ)": -1.269}}, "not_found": ["PBEsol has no barrier for hopping in the easiest direction, as its search ended with no route whose site and highest saddle it had both matched to converged ones.", "The barrier for hopping in any other direction isn't given in r²SCAN+rVV10, as an earlier round of the search had converged a lower route, and which is right wasn't settled.", "The barrier for hopping in any other direction isn't given in rev-vdW-DF2, as an earlier round of the search had converged a lower route, and which is right wasn't settled.", "The barrier for hopping in any other direction isn't given in HSE06, as an earlier round of the search had converged a lower route, and which is right wasn't settled."], "agreement_between_methods": ["The barrier for hopping spans 0.145 eV among these 3 methods, or 25% of their mean size.", "The adsorption energy spans 0.388 eV among these 4 methods, or 28% of their mean size.", "They agree on the sign of each energy that more than one of them gives."], "rates_per_second": {"about": "At 25, 100, 250 and 400 °C, for crossing one copy of that saddle from the site that its barrier counts from, by transition-state theory with no tunnelling or recrossing. Every method takes r²SCAN+rVV10's prefactors, which treat the adatom alone, on a held slab, as a quantum harmonic oscillator. The prefactors haven't been checked against measurements, and an error of 0.1 eV in a barrier changes a rate 49-fold at 25 °C and 5.6-fold at 400 °C.", "hopping, in the easiest direction": {"prefactor": "5.5e12, 5.4e12, 5.3e12, 5.3e12 (from vibrations of 1.8, 3.2 and 6.2 THz at the site, and 1.8 and 3.7 THz across the saddle)", "r²SCAN+rVV10": "5.8e1, 9.2e3, 3.0e6, 7.3e7", "rev-vdW-DF2": "1.6e4, 8.4e5, 7.4e7, 8.9e8", "HSE06": "2.0e3, 1.6e5, 2.2e7, 3.5e8", "fastest_over_slowest": "2.8e2, 91, 25, 12"}}, "routes_in_r²SCAN+rVV10": {"barrier for hopping, in the easiest direction": "On the corrected potential the route has 4 moves, of 2.3, 1.6, 0.7 and 3.7 Å, and advances by (-6.3, -3.7) Å."}, "sites_and_saddles_in_r²SCAN+rVV10": {"lowest site": {"nearest_neighbours_A": "1 O at 1.88, 1 O at 2.64, 1 Zr at 2.79, 1 O at 3.05, 1 Zr at 3.19, 1 O at 3.29, 1 Zr at 3.32", "height_over_the_clean_slab's_outermost_atom_A": 0.84, "most_displaced_atom_of_the_slab": "O, by 0.32 Å", "adatom's_Bader_charge_e": 0.1, "adatom's_Hirshfeld_moment_muB": 0.58, "cell's_moment_muB": 1.0, "highest_filled_and_lowest_empty_level_at_the_sampled_k_points_from_the_vacuum_eV": {"r²SCAN+rVV10": [-4.64, -3.19], "HSE06+D3(BJ)": [-4.68, -2.71]}, "atoms_around_the_adatom_A": "Cu 0.00 0.00 0.00; O -0.94 -1.43 -0.79; O -1.30 1.01 -2.07; Zr 0.73 1.57 -2.19; O 1.15 -0.43 -2.80; Zr -2.56 -0.62 -1.79; O 2.71 1.17 -1.46; Zr 0.15 -2.37 -2.32; O 1.99 -2.44 -1.29; Zr 3.20 -0.87 -2.00; O -0.43 3.36 -1.90; O -1.61 -1.52 -3.31; O -3.66 1.27 -1.28"}, "saddle of the hop in the easiest direction": {"energy_over_the_lowest_site_eV": 0.649, "nearest_neighbours_A": "1 O at 2.25, 1 Zr at 2.68, 1 O at 2.68, 1 O at 2.90, 1 O at 3.09, 1 Zr at 3.16", "height_over_the_clean_slab's_outermost_atom_A": 0.86, "most_displaced_atom_of_the_slab": "O, by 0.23 Å", "adatom's_Bader_charge_e": 0.09, "adatom's_Hirshfeld_moment_muB": 0.61, "cell's_moment_muB": 1.0, "highest_filled_and_lowest_empty_level_at_the_sampled_k_points_from_the_vacuum_eV": {"r²SCAN+rVV10": [-4.48, -3.37], "HSE06+D3(BJ)": [-4.49, -2.85]}, "adatom's_rough_share_of_the_motion_along_the_path": 0.87, "atoms_around_the_adatom_A": "Cu 0.00 0.00 0.00; O 1.55 0.92 -1.34; Zr -0.37 1.38 -2.26; O -1.96 -1.62 -0.85; O 0.10 -0.63 -2.83; O 0.94 -2.64 -1.30; Zr 2.15 -1.11 -2.03; O -2.34 0.83 -2.00; Zr -0.93 -2.55 -2.30; O -1.50 3.18 -1.97; Zr -3.57 -0.84 -1.76"}, "saddle of the hop in another direction, whose barrier isn't given": {"nearest_neighbours_A": "1 O at 2.48, 1 O at 2.59, 1 Zr at 2.83, 1 Zr at 2.86, 1 O at 3.08, 1 O at 3.15, 1 Zr at 3.27", "height_over_the_clean_slab's_outermost_atom_A": 0.91, "most_displaced_atom_of_the_slab": "O, by 0.20 Å", "adatom's_Bader_charge_e": 0.06, "adatom's_Hirshfeld_moment_muB": 0.58, "cell's_moment_muB": 1.0, "highest_filled_and_lowest_empty_level_at_the_sampled_k_points_from_the_vacuum_eV": {"r²SCAN+rVV10": [-5.15, -4.08], "HSE06+D3(BJ)": [-5.16, -3.6]}, "adatom's_rough_share_of_the_motion_along_the_path": 0.87, "atoms_around_the_adatom_A": "Cu 0.00 0.00 0.00; O 0.94 -1.81 -1.41; O 0.97 2.01 -1.31; Zr 2.17 0.11 -1.81; Zr -0.97 -1.37 -2.31; O 0.28 0.18 -3.06; O -2.16 0.45 -2.25; Zr -0.90 2.09 -2.35; O -2.00 2.87 -0.91; O 3.68 -0.79 -0.92; O -2.88 -1.89 -1.79"}, "other site 1": {"energy_over_the_lowest_site_eV": 0.053, "nearest_neighbours_A": "1 O at 1.94, 1 O at 2.12, 1 Zr at 2.63, 1 O at 2.77, 1 Zr at 2.88", "height_over_the_clean_slab's_outermost_atom_A": 0.64, "most_displaced_atom_of_the_slab": "O, by 1.04 Å, with its neighbours 1 Cu at 1.94, 1 Zr at 2.04, 1 Zr at 2.15 Å", "adatom's_Bader_charge_e": 0.19, "adatom's_Hirshfeld_moment_muB": 0.5, "cell's_moment_muB": 1.0, "highest_filled_and_lowest_empty_level_at_the_sampled_k_points_from_the_vacuum_eV": {"r²SCAN+rVV10": [-4.52, -3.21]}, "atoms_around_the_adatom_A": "Cu 0.00 0.00 0.00; O -1.38 1.20 -0.65; O 1.58 1.28 -0.62; Zr -0.31 -1.95 -1.74; O 1.67 -1.17 -1.88; Zr 0.14 2.42 -1.55; O -2.28 -1.13 -2.42; Zr 2.79 0.56 -2.09; Zr -2.91 0.89 -1.96; O 1.13 1.56 -3.12; O -1.60 -3.41 -1.06; O 0.91 -3.57 -1.59; O -1.62 2.40 -2.85"}, "other site 2": {"energy_over_the_lowest_site_eV": 0.132, "nearest_neighbours_A": "1 O at 1.93, 1 O at 2.52, 1 O at 2.59, 1 Zr at 2.78, 1 Zr at 3.17, 1 Zr at 3.29", "height_over_the_clean_slab's_outermost_atom_A": 0.88, "most_displaced_atom_of_the_slab": "O, by 0.28 Å", "adatom's_Bader_charge_e": 0.12, "adatom's_Hirshfeld_moment_muB": 0.57, "cell's_moment_muB": 1.0, "highest_filled_and_lowest_empty_level_at_the_sampled_k_points_from_the_vacuum_eV": {"r²SCAN+rVV10": [-4.53, -3.12]}, "atoms_around_the_adatom_A": "Cu 0.00 0.00 0.00; O 0.70 1.58 -0.87; O 0.62 -0.79 -2.31; O -2.03 0.77 -1.42; Zr -1.40 -1.39 -1.95; Zr 1.89 0.85 -2.40; Zr -0.80 2.61 -1.83; O -0.13 -3.14 -1.81; O 0.20 1.92 -3.40; Zr 1.77 -2.61 -2.33; O 3.71 0.78 -1.34; O -2.60 -2.97 -1.32"}, "other site 3, beneath the surface": {"energy_over_the_lowest_site_eV": 1.327, "place": "beneath the surface", "nearest_neighbours_A": "1 O at 1.95, 1 O at 1.96, 1 O at 2.16, 1 O at 2.33, 1 Zr at 2.59, 1 Zr at 2.66, 1 Zr at 2.71, 1 O at 2.72, 1 Zr at 2.76, 1 Zr at 2.81", "height_over_the_clean_slab's_outermost_atom_A": -2.45, "most_displaced_atom_of_the_slab": "O, by 0.21 Å", "adatom's_Bader_charge_e": 0.38, "adatom's_Hirshfeld_moment_muB": 0.18, "cell's_moment_muB": 1.0, "highest_filled_and_lowest_empty_level_at_the_sampled_k_points_from_the_vacuum_eV": {"r²SCAN+rVV10": [-3.55, -2.98]}, "atoms_around_the_adatom_A": "Cu 0.00 0.00 0.00; O 1.54 1.19 -0.01; O -0.43 0.01 -1.92; O -0.70 0.03 2.04; O -1.25 1.94 0.31; Zr -0.07 -2.20 1.36; Zr 0.61 1.96 1.70; Zr 1.56 0.62 -2.13; O -0.05 -2.64 -0.65; Zr -2.53 0.34 1.05; Zr -1.74 -1.62 -1.50; O 1.97 -1.56 1.40; O -2.21 -1.74 0.64; O -2.88 0.28 -1.05; Zr -1.59 1.92 -1.85; O 0.38 2.47 -2.16; Zr 3.20 0.12 1.06; O 2.12 0.98 2.50; O 2.02 -1.40 -2.61; O 3.54 0.19 -1.27; O -0.78 -2.47 -3.21; Zr 0.97 -3.35 -2.30"}}, "in_the_other_searches": {"PBEsol": {"lowest site": {"nearest_neighbours_A": "1 O at 1.93, 1 O at 2.08, 1 Zr at 2.64, 1 O at 2.72, 1 Zr at 2.80", "size_of_the_adatom's_moment_muB": 0.47}}}, "clean_surface": {"band_edges_on_a_Γ_centred_2x2_mesh_from_the_vacuum_eV": {"r²SCAN+rVV10": [-6.85, -2.73], "HSE06+D3(BJ)": [-7.54, -2.34]}, "the_same_at_the_k_points_of_the_adatom's_runs,_which_can_miss_the_edges": {"r²SCAN+rVV10": [-6.85, -2.73], "HSE06+D3(BJ)": [-7.54, -2.34]}}, "free_atom": {"moment_muB": {"r²SCAN+rVV10": 1.0, "rev-vdW-DF2": 1.0, "PBEsol": 1.0, "HSE06+D3(BJ)": 1.0}}, "notes_on_the_results": {"doubts": ["The search in r²SCAN+rVV10 ended with a site or path that DFT hadn't converged and that might change a barrier.", "r²SCAN+rVV10 converged on a lower saddle than the one given, which the search's last paths don't include, so it may have missed a lower route."]}, "run_times": ["r²SCAN+rVV10 relaxation of a clean slab (108 atoms): 218 s on 16 vCPUs (AMD EPYC).", "search for sites and paths on the learned potential PET-MAD-S v1.6.0 (109 atoms): 3,620 s on 16 vCPUs (Intel Xeon).", "r²SCAN+rVV10 single points that steer the search in the DFT code, 50 runs (109 atoms): 137 to 1,747 s each on 16 vCPUs (AMD EPYC, AMD EPYC 9755, Intel Xeon, Intel Xeon 6975P-C, Intel Xeon Platinum 8488C).", "search for sites and paths on the learned potential PET-MAD-S v1.6.0, corrected to the DFT points so far, 28 runs (109 atoms): 2,152 to 21,566 s each on 16 vCPUs (AMD EPYC, Intel Xeon).", "r²SCAN+rVV10 points that settle a minimum, and its search for lower states, in the DFT code, 3 runs (109 atoms): 1,284 to 1,505 s each on 16 vCPUs (AMD EPYC 9755, Intel Xeon 6975P-C).", "r²SCAN+rVV10 points that settle a saddle, and its search for lower states, in the DFT code, 29 runs (109 atoms): 270 to 6,799 s each on 16 vCPUs (AMD EPYC, AMD EPYC 9755, Intel Xeon, Intel Xeon 6975P-C).", "r²SCAN+rVV10 single points that steer the search in the DFT code, 5 runs (109 atoms): 13 to 19 s each on one H100.", "r²SCAN+rVV10 points that settle a saddle, and its search for lower states, in the DFT code, 7 runs (109 atoms): 67 to 153 s each on one H100.", "r²SCAN+rVV10 points that settle a minimum, and its search for lower states, in the DFT code (109 atoms): 100 s on one H100.", "r²SCAN+rVV10 single point of a clean slab, with the search for lower states, in the DFT code (108 atoms): 150 s on 16 vCPUs (AMD EPYC).", "r²SCAN+rVV10 states of a free atom in the DFT code (1 atoms): 40 s on 8 vCPUs (AMD EPYC).", "r²SCAN+rVV10 single point of a clean slab, for its band edges, in the DFT code (108 atoms): 8 s on one H200.", "r²SCAN+rVV10 single points for the adatom's vibrations in the DFT code, 3 runs (109 atoms): 31 to 46 s each on one H100.", "rev-vdW-DF2 relaxation of a clean slab, 2 runs (108 atoms): 67 to 206 s each on 16 vCPUs (AMD EPYC).", "rev-vdW-DF2 single point of a clean slab, with the search for lower states, in the DFT code (108 atoms): 173 s on 16 vCPUs (AMD EPYC).", "rev-vdW-DF2 states of a free atom in the DFT code (1 atoms): 20 s on 8 vCPUs (AMD EPYC).", "rev-vdW-DF2 points that settle a minimum, and its search for lower states, in the DFT code, 3 runs (109 atoms): 37 to 80 s each on one H100.", "rev-vdW-DF2 points that settle a saddle, and its search for lower states, in the DFT code, 3 runs (109 atoms): 64 to 111 s each on one H100.", "PBEsol relaxation of a clean slab, 2 runs (108 atoms): 64 to 181 s each on 16 vCPUs (AMD EPYC).", "PBEsol single point of a clean slab, with the search for lower states, in the DFT code (108 atoms): 227 s on 16 vCPUs (Intel Xeon).", "PBEsol states of a free atom in the DFT code (1 atoms): 11 s on 8 vCPUs (AMD EPYC).", "PBEsol points that settle a minimum, and its search for lower states, in the DFT code, 5 runs (109 atoms): 37 to 63 s each on one H100.", "PBEsol points that settle a saddle, and its search for lower states, in the DFT code, 10 runs (109 atoms): 45 to 108 s each on one H100.", "PBEsol single points that steer the search in the DFT code, 33 runs (109 atoms): 10 to 30 s each on one H100.", "HSE06+D3(BJ) single point of a clean slab, with the search for lower states, in the DFT code (108 atoms): 49 s on one H200.", "HSE06+D3(BJ) states of a free atom in the DFT code (1 atoms): 29 s on 8 vCPUs (AMD EPYC).", "HSE06+D3(BJ) single point of a clean slab, for its band edges, in the DFT code (108 atoms): 12 s on one H200.", "HSE06+D3(BJ) single points, with the search for lower states, in the DFT code (109 atoms): 137 s on one H100."]}